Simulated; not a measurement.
{"formula": "Cs4HBrCl2", "space_group": "P2/m", "property": "Bader charges", "method": {"name": "r²SCAN+rVV10, with Bader's analysis of the density", "program": "our DFT code", "known_error": "In our tests on over 100 crystals, our DFT code's and VASP's mean charges of an element differed by 0.01 e in the median, and by about 0.3 e at most, in perchlorates, where our DFT code's match a calculation with all the electrons."}, "notes": ["A Bader charge is not an oxidation state: in a salt it's usually smaller, and in an alloy it also counts how the atoms share the space.", "Our own script averages the atoms' charges, and gives any maximum of the density on a bond between two like atoms of a non-metal or metalloid to those atoms.", "The remaining notes are on the crystal's structure and ground state.", "The gap in r²SCAN+rVV10 is typically 20 to 30% too narrow, by our tests."], "structure": {"cell": {"a": 8.462, "b": 4.887, "c": 8.476, "beta": 109.42}, "sites": [["Cs", "2m", 0.2514, 0, 0.7655], ["Cs", "2n", 0.2434, 0.5, 0.2353], ["H", "1a", 0, 0, 0], ["Br", "1f", 0, 0.5, 0.5], ["Cl", "1e", 0.5, 0.5, 0], ["Cl", "1g", 0.5, 0, 0.5]], "relaxed_in": "r²SCAN+rVV10", "starting_structure": "a calculated one from the Alexandria database"}, "values": {"mean_charges_e": {"Cs": 0.83, "H": -0.78, "Br": -0.82, "Cl": -0.86}, "mean_basin_volumes_Å3": {"Cs": 41.6, "H": 26.4, "Br": 45.6, "Cl": 39.9}}, "ground_state": {"method": "r²SCAN+rVV10", "program": "our DFT code", "energy_above_hull_meV_per_atom": 52, "magnetic_order": "none"}, "notes_on_the_results": {"notes": ["The basins leave out 4% of the cell, where the density is under 0.001 electrons per bohr³."]}, "run_times": {"this_property": ["Our DFT code, r²SCAN+rVV10 single point with Bader charges (8 atoms, 120 k-points): 21 s on 4 vCPUs (Intel Xeon)."]}}